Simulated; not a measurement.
{"formula": "Pd9Ga2Sn", "space_group": "P4/mmm", "property": "plasma frequency and Fermi velocity", "method": {"name": "r²SCAN", "program": "The DFT code and BoltzTraP2 26.3.1", "known_error": "In our tests on 28 metals, its plasma frequencies missed the measured ones by 13% in the median and were mostly too high, most of all in the magnets Fe and FeSn, at 1.7 and 2.6 times the measured."}, "notes": ["BoltzTraP2 interpolated the bands from 4908 irreducible k-points. The sums over the Fermi surface are at 300 K, without spin–orbit coupling. The plasma frequency is Drude's, unscreened. All electrons are taken to have one mean free path λ, which isn't calculated. Correlations that make electrons heavier are left out."], "structure": {"cell": {"a": 3.939, "c": 11.695}, "sites": [["Pd", "1a", 0, 0, 0], ["Pd", "2e", 0, 0.5, 0.5], ["Pd", "2g", 0, 0, 0.3369], ["Pd", "4i", 0, 0.5, 0.1744], ["Ga", "2h", 0.5, 0.5, 0.3386], ["Sn", "1c", 0.5, 0.5, 0]], "relaxed_in": "r²SCAN", "starting_structure": "a calculated one from the Alexandria database"}, "values": {"plasma_frequency_eV": 4.21, "rms_fermi_velocity_1e5_m_per_s": 3.66, "resistivity_times_mean_free_path_1e-16_ohm_m2": 11.8, "lowest_plasma_frequency_eV": 4.08, "highest_plasma_frequency_eV": 4.28, "resistivity_times_mean_free_path_along_best_axis_1e-16_ohm_m2": 11.6, "resistivity_times_mean_free_path_along_worst_axis_1e-16_ohm_m2": 12.1}, "ground_state": {"method": "r²SCAN", "program": "dft", "energy_above_hull_meV_per_atom": 47, "magnetic_order": "none"}, "notes_on_the_results": {"notes": ["The plasma frequency is 4.28 eV in the ab plane and 4.08 along c, with a root mean square of 4.21. On their own k-mesh, these sums have 0.77 states per eV and atom at the Fermi level.", "The resistivity times λ is 11.6 × 10⁻¹⁶ Ω m² in the ab plane and 12.1 along c, with a harmonic mean of 11.8."]}, "run_times": {"this_property": ["r²SCAN single point with band energies (12 atoms, 256 k-points, bands at 56 k-points): 14 s on 4 vCPUs (AMD EPYC).", "r²SCAN single point with band energies, 17 runs (12 atoms, 256 k-points): from 12 s (bands at 126 k-points) to 58 s (bands at 818 k-points) on 16 vCPUs, summing to 7.3 min.", "BoltzTraP2, band interpolation and Boltzmann transport, 5 runs (12 atoms, 9 bands): from 4 s (56 irreducible k-points) to 22 s (1,800 irreducible k-points) on 4 vCPUs, summing to 44 s.", "BoltzTraP2, band interpolation and Boltzmann transport (12 atoms, 9 bands, 4,908 irreducible k-points): 2.4 min on 32 vCPUs (AMD EPYC).", "Together these used 3.3 vCPU-hours."]}}